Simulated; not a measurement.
{"formula": "TiTe2", "space_group": "P-3m1", "property": "relaxed structure and ground state", "method": {"name": "r²SCANh", "program": "dft", "in_general": "The crystal is relaxed with density functional theory in a plane-wave PAW code, using r²SCANh, a hybrid of r²SCAN with a tenth of exact exchange, with spin. DFT starts from a learned potential's guess (PET-MAD or PET-OMat) where that lies near the starting structure, and from the starting structure too where the guess goes far. A few collinear magnetic orders are tried wherever a moment survives, and the relaxation keeps the starting symmetry unless such an order lowers it. All this is at 0 K, for perfectly ordered crystals, without zero-point energy, spin–orbit coupling, a Hubbard U or long-range dispersion forces. Here r²SCAN relaxes each crystal first and searches its magnetic orders. r²SCANh then relaxes it again on a coarser k-mesh, and its energy is corrected to the usual mesh by the change that r²SCAN shows between the two. That leaves an error of about 2 meV per atom in an insulator, and up to 20 in a metal. Where both functionals give a crystal no moments and a gap of over 0.15 eV, and r²SCAN shows that the coarser mesh displaces its structure, that is corrected in the same way."}, "notes": ["r²SCANh began from r²SCAN's result, and ran on a coarser k-mesh. Its energy is corrected to the usual mesh by the change that r²SCAN shows between the two, which in a metal leaves it uncertain by 5 to 20 meV per atom."], "structure": {"cell": {"a": 3.807, "c": 6.924}, "sites": [["Ti", "1a", 0, 0, 0], ["Te", "2d", "1/3", "2/3", 0.2431]], "relaxed_in": "r²SCANh", "starting_structure": "a measured one from the Crystallography Open Database", "before_relaxation": {"space_group": "P-3m1", "cell": {"a": 3.777, "c": 6.498}, "sites": [["Ti", "1a", 0, 0, 0], ["Te", "2d", "1/3", "2/3", 0.2628]]}}, "values": {"volume_Å3_per_atom": 28.97, "density_g_per_cm3": 5.79, "band_gap_eV": 0.0, "magnetic_order": "none"}, "measured": ["Measured at an unlisted temperature: a = 3.777 Å and c = 6.498 Å (Arnaud and Chevreton, Journal of Solid State Chemistry, 1981; COD 1008063). The relaxed volume is 8.3% larger. In the measured cell, the relaxed fractional coordinates put every atom within 0.13 Å of its measured place."], "notes_on_the_results": {"notes": ["Relaxed TiTe₂: space group P-3m1, 3 atoms in the primitive cell, 28.97 Å³ per atom, 5.79 g/cm³", "Neighbours: Ti has 6 Te at 2.77 Å [TiTe₆ octahedron, angles 87 to 93°]. Te has 3 Ti at 2.77 Å. The shortest Ti–Ti distance is 3.81 Å.", "The strongest bonds, judged by their lengths, form layers, and the shortest contact between those is Te–Te at 4.18 Å.", "Formation energy: −0.868 eV per atom, from hcp Ti (space group P6_3/mmc) and trigonal Te (space group P3_121).", "Magnetism: no moments. No lower state with moments came from a search in r²SCAN, or from a start with high spins in r²SCANh.", "r²SCAN had relaxed the crystal to 28.83 Å³ per atom.", "Band gap (r²SCANh): none, so it is a metal."]}, "run_times": {"this_calculation": ["r²SCAN single point, 6 runs (3 atoms): from 3 s (405 k-points, light settings) to 10 s (3,000 k-points) on 4 vCPUs (AMD EPYC), summing to 31 s.", "r²SCAN relaxation, 2 runs (3 atoms, 576 k-points, spin-polarised): 15 s (7 steps) and 19 s (9 steps) on 4 vCPUs (AMD EPYC).", "r²SCAN relaxation (3 atoms, 3,000 k-points, 4 steps): 10 s on 16 vCPUs (AMD EPYC).", "r²SCANh single point, 4 runs (3 atoms, 320 k-points): from 60 s to 3.2 min (spin-polarised) on 16 vCPUs, summing to 7.2 min.", "PBEsol+U single point, 3 runs (3 atoms, 36 k-points, spin-polarised): 3 to 4 s each on 4 vCPUs (AMD EPYC), summing to 10 s.", "PBEsol+U search for the lowest filling of the orbitals (3 atoms, 36 k-points, spin-polarised, light settings): 10 s on 4 vCPUs (AMD EPYC).", "PBEsol+U single point, 3 runs (3 atoms, 36 k-points, spin-polarised): 4 to 5 s each on 4 vCPUs (AMD EPYC), summing to 13 s.", "r²SCANh relaxation (3 atoms, 320 k-points, 4 steps): 84 s on 16 vCPUs (AMD EPYC).", "Together these used 2.4 vCPU-hours."]}}